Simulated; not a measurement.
{"formula": "La3SnN2", "space_group": "Pmmn", "property": "surface energy and work function", "of": {"face": "(0 1 1)", "termination": "Sn, with La2N at 0.78 Å beneath it as cut"}, "method": {"name": "r²SCAN+rVV10 on a slab", "program": "dft", "known_error": "In our r²SCAN tests, work functions were 0.2 eV too low on average and up to 0.7 (37 faces of 16 crystals), and five elements' mean surface energies within 21% of measurement; compounds' are untested."}, "notes": ["The surface stress is rough: in our test on one face of a metal, it went from 0.8 to 1.9 N/m with the mesh and the thickness.", "The slab is bare and stoichiometric. A learned potential (PET-OMat) chose its cut and starting positions, from which r²SCAN+rVV10 relaxed it, with its middle held. A reconstruction may have been missed, and no other thickness was tried.", "The values leave out spin–orbit coupling."], "structure": {"origin_choice": 2, "cell": {"a": 4.149, "b": 12.764, "c": 5.634}, "sites": [["La", "2a", 0.25, 0.25, 0.2093], ["La", "4e", 0.25, 0.0242, 0.753], ["Sn", "2b", 0.25, 0.75, 0.3239], ["N", "4e", 0.25, 0.0624, 0.1623]], "relaxed_in": "r²SCAN+rVV10", "starting_structure": "a calculated one from the Alexandria database", "slab": {"atoms": 24, "thickness_A": 10.3, "surface_cell": {"a": 4.15, "b": 13.95, "gamma": 90.0}}}, "values": {"surface_energy_J_per_m2": 1.02, "work_function_eV": 2.9, "tensile_surface_stress_averaged_over_directions_N_per_m": 0.9, "outer_atoms_move_out_from_slab_middle_A": {"Sn": -0.17}}, "ground_state": {"method": "r²SCAN+rVV10", "program": "dft", "energy_above_hull_meV_per_atom": 48, "magnetic_order": "none"}, "notes_on_the_results": {"notes": ["The cut breaks 13.8 La–Sn (3.58 to 3.65 Å), 10.4 La–La (3.53 to 3.86 Å) and 3.5 La–N (2.36 Å) bonds per nm², besides 3.5 La–N (3.36 Å) contacts, for the two new faces together."]}, "run_times": {"this_property": ["The learned potential PET-OMat, first guess at the structure, which DFT may not use (12 atoms): 12 s on 4 vCPUs (AMD EPYC).", "The learned potential PET-OMat, screening and relaxations of candidate slabs, 3 runs (at most 112 atoms): from 32 s (1 face) to 3.6 min (12 faces) on 16 vCPUs (Intel Xeon), summing to 4.9 min.", "r²SCAN+rVV10 relaxation in a fixed cell, 3 runs (cell with vacuum): from 18 s (12 atoms, 63 k-points, 6 steps) to 43 s (24 atoms, 27 k-points, 7 steps) on 16 vCPUs, summing to 84 s.", "r²SCAN+rVV10 single point, 6 runs: from 15 s (12 atoms, 140 k-points, cell with vacuum) to 51 s (24 atoms, 56 k-points, cell with vacuum) on 16 vCPUs, summing to 2.9 min.", "Together these used 2.5 vCPU-hours.", "These runs were for 3 cuts of its faces together."]}}